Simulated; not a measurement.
{"formula": "Sr5LaIn6", "space_group": "Cmmm", "property": "relaxed structure and formation energy", "method": {"name": "r²SCAN", "program": "dft", "known_error": "On alloys and other crystals with few anions or none in our tests, it missed measured formation enthalpies by 0.05 eV per atom and volumes by 1.5% on average. Its competing phases and elements may have used any of our builds. Put on one zero, their energies agreed within 0.13 meV per atom in nine of ten, but about one magnetic run in fifty ended in another state."}, "notes": ["A learned potential took the relaxation's first steps, and DFT finished it. No distortion of lower symmetry was looked for, except any that an order of spins or orbitals brings, so the crystal may be unstable against one.", "The hull is built from a list of measured and predicted phases of these elements, in the same method. Most of those were relaxed by a learned potential and then loosely by DFT, which in a few left the potential's cell as it was.", "The states at the Fermi level are averaged over about 0.1 eV.", "A label such as Sr1 counts that element's sites, in the structure's order.", "The formation energy is relative to fcc Sr (ferromagnetic in r²SCAN, unlike the real metal; the moments lower that metal by about 8 meV per Sr atom), double hcp La and tetragonal In.", "Our list of phases has no other structure of this formula, so none was compared."], "values": {"formation_energy_eV_per_atom": -0.554, "energy_above_hull_meV_per_atom": 26, "cohesive_energy_eV_per_atom": 2.83, "band_gap_eV": 0.0, "states_at_fermi_level_per_eV_per_atom": 0.54, "unenhanced_sommerfeld_coefficient_mJ_per_K2_per_mol_of_atoms": 1.27, "density_g_per_cm3": 5.31, "volume_Å3_per_atom": 32.96, "magnetic_order": "none", "dimensions_of_bonding": 3, "is_polar": false, "nearest_neighbours_Å": {"La–In": 3.42, "Sr–In": 3.46}, "neighbours": {"Sr1": "8 In (4 at 3.46 and 4 at 3.53 Å), 2 La at 4.01 Å and 4 Sr at 4.07 Å", "Sr2": "8 In (4 at 3.52, 2 at 3.55 and 2 at 3.56 Å) and 6 Sr (2 at 4.01, 2 at 4.03 and 2 at 4.07 Å)", "Sr3": "8 In (4 at 3.48, 2 at 3.49 and 2 at 3.51 Å), 4 Sr (2 at 3.98 and 2 at 4.01 Å) and 2 La at 4.09 Å", "La": "8 In (4 at 3.42 and 4 at 3.47 Å) and 6 Sr (2 at 4.01 and 4 at 4.09 Å)", "In1": "2 La at 3.47 Å and 6 Sr (2 at 3.51, 2 at 3.53 and 2 at 3.55 Å)", "In2": "1 La at 3.42 Å and 7 Sr at 3.46 to 3.56 Å"}, "shortest_distances_of_other_pairs_Å": {"In–In": 3.9}, "lowest_mixture_of_other_formulas": [{"formula": "SrIn", "space_group": "Fdd2", "share_of_atoms": 0.833, "formation_energy_eV_per_atom": -0.564, "structure_is_from": "the Materials Project"}, {"formula": "LaIn", "space_group": "I4/mmm", "share_of_atoms": 0.167, "formation_energy_eV_per_atom": -0.66, "structure_is_from": "our own calculations"}], "energy_above_that_mixture_meV_per_atom": 26}, "structure": {"cell": {"a": 5.734, "b": 17.199, "c": 8.021}, "sites": [["Sr", "2a", 0, 0, 0], ["Sr", "4i", 0, 0.3322, 0], ["Sr", "4j", 0, 0.3301, 0.5], ["La", "2d", 0, 0, 0.5], ["In", "4l", 0, 0.5, 0.2572], ["In", "8n", 0, 0.1627, 0.2543]], "relaxed_in": "r²SCAN", "before_relaxation": {"source": "a calculated one from the Alexandria database", "space_group": "Cmmm", "cell": {"a": 5.707, "b": 17.149, "c": 8.146}, "sites": [["Sr", "2a", 0, 0, 0], ["Sr", "4i", 0, 0.3326, 0], ["Sr", "4j", 0, 0.3306, 0.5], ["La", "2d", 0, 0, 0.5], ["In", "4l", 0, 0.5, 0.2571], ["In", "8n", 0, 0.1626, 0.2527]]}}, "notes_on_the_results": {"notes": ["The relaxed crystal is itself among the listed phases, one from Alexandria.", "No moments survive from a start with parallel spins."]}, "run_times": {"relaxation_and_ground_state": ["The learned potential PET-MAD, first guess at the structure, which DFT may not use (12 atoms): 13 s on 4 vCPUs (AMD EPYC).", "r²SCAN single point, 3 runs (12 atoms): from 12 s (72 k-points, light settings) to 30 s (24 k-points, spin-polarised) on 4 vCPUs (AMD EPYC), summing to 61 s.", "r²SCAN single point (12 atoms, 216 k-points): 14 s on 16 vCPUs (AMD EPYC).", "r²SCAN relaxation (12 atoms, 120 k-points, 4 steps): 13 s on 16 vCPUs (AMD EPYC).", "r²SCAN single point with band energies (12 atoms, 144 k-points, bands at 118 k-points): 16 s on 16 vCPUs (AMD EPYC).", "Together these used 16 vCPU-minutes."]}}